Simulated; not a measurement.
{"formula": "V5Au", "space_group": "Cmmm", "property": "Mössbauer parameters", "of": {"nucleus": "197Au"}, "method": {"name": "r²SCAN", "program": "dft", "known_error": "Those of linear gold(I) were 11 to 38% too small, and those of square-planar gold(III) up to 1.9 mm/s off, most of all where the measured one is near zero. These runs use the DFT code's usual PAW data, as the ground state did."}, "notes": ["The hyperfine field rests on the calculated magnetic order, leaves out its orbital and dipolar parts, which can be as large, and isn't given as a value. It has hardly been tested at this nucleus, and may be several times off.", "Spin–orbit coupling is left out, which can move the gradients at and beside Au. In our tests it moved some heavy elements' by next to nothing, and Bi's in Bi₂Se₃ by over half.", "The gradients are those of the magnetic state, whose order, uneven filling of the orbitals or slight distortion can give a site a gradient or an asymmetry that the structure's symmetry forbids.", "The line was fitted to shifts from −1.47 to +2.45 mm/s, so one outside that range may be further off.", "The remaining notes are on the crystal's structure and ground state.", "r²SCAN can give a metal moments that are too large, or that the real one lacks, and can choose the wrong order."], "caution": "The crystal's structure or ground state is in some doubt; see the notes after the results.", "values": {"sites": {"Au": {"isomer_shift_mm_per_s": null, "quadrupole_splitting_mm_per_s": 3.05, "Vzz_1e21_V_per_m2": 28.0, "asymmetry": 0.41, "Vzz_axis": "along c", "contact_hyperfine_field_T": null}}}, "structure": {"cell": {"a": 4.364, "b": 12.425, "c": 3.112}, "sites": [["V", "2a", 0, 0, 0], ["V", "4i", 0, 0.3209, 0], ["V", "4j", 0, 0.1663, 0.5], ["Au", "2c", 0.5, 0, 0.5]], "relaxed_in": "r²SCAN", "starting_structure": "a calculated one from the Alexandria database"}, "ground_state": {"method": "r²SCAN", "program": "dft", "energy_above_hull_meV_per_atom": 30, "magnetic_order": "antiferromagnetic"}, "notes_on_the_results": {"notes": ["The parameters are for atoms at rest. Velocities are for the γ ray of 77.3 keV. The splitting has the sign of eQVzz, for the ground level's tabulated quadrupole moment Q of +547 mb (Stone, IAEA, INDC(NDS)-0833, 2021).", "At Au the isomer shift comes out as +5.58 mm/s.", "At Au the calculation gives a contact hyperfine field of zero.", "By Löwdin's projections in the DFT code, Au's d orbitals hold 9.48 electrons, and dxy + dx²−y² − (dxz + dyz)/2 − dz² is −0.06, with z along the axis of Vzz. These counts move charge from anions to cations, so they compare only between sites with like neighbours, and to about 0.03 electron. A positive imbalance makes Vzz more positive, but uneven p orbitals, which aren't counted, often outweigh it.", "The isomer shift is against a source in Pt, from the density at the nucleus by a straight line that is fitted to the measured shifts of 12 sites. It misses those by nearly a fifth of their range, so the shift isn't given as a value.", "The remaining notes are on the crystal's structure and ground state.", "In its magnetic order, a distortion strains the crystal by up to 0.2%, which is averaged out in the structure that is given."]}, "run_times": {"this_property": ["r²SCAN single point with electric field gradients (12 atoms, 1,080 k-points, spin-polarised): 79 s on 16 vCPUs (Intel Xeon).", "r²SCAN single point with electric field gradients on a coarser k-mesh as a check (12 atoms, 540 k-points, spin-polarised): 2.2 min on 16 vCPUs (Intel Xeon).", "r²SCAN single point (12 atoms, 576 k-points, spin-polarised): 51 s on 16 vCPUs (AMD EPYC).", "Together these used 69 vCPU-minutes."]}}